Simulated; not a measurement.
{"material": "amorphous Hf₀.₉Si₀.₁O₂ on monolayer MoSe₂", "family": "amorphous insulators on monolayer channels", "design": {"channel": "MoSe2", "host": "Hf", "guest": "Si", "share": 0.1, "nitrogen": 0}, "what": "one periodic stack of amorphous Hf₀.₉Si₀.₁O₂ and monolayer MoSe₂, with two interfaces", "formula": "Hf36Mo12H8O84Se24Si4", "method": "A stack is periodic, with one perfect trigonal prismatic sheet of 12 formula units between the two faces of a film of the insulator. The film was melted and quenched alone by the learned potential PET-MAD, with every mass set to 25 u, and four hydrogens on each face, which extra anions balance (two H₂O in an oxide). Restraints kept it within 21 Å, the anions apart, and each hydrogen on an anion near its face. That potential, with D3's dispersion, laid the sheet on the film and set the stack's height. Then r²SCAN+rVV10 relaxed its atoms for up to about eight steps at Γ, and r²SCAN at one other k-point lined up the sheet and the film's middle by the potentials at their atoms. The insulator's edges are medians over 6 cells of the glass alone, which PET-MAD quenched and r²SCAN relaxed. They are from PBE0 with 1/ε∞ of exact exchange, in one snapshot of PET-MAD's zero-point and 300 K vibrations. The sheet is cut from the 2H crystal, as r²SCAN+rVV10 relaxes that. Its edges are the free sheet's in HSE06, each moved as spin–orbit coupling moves r²SCAN's. The code is our DFT code, but for the crystal, the spin–orbit shifts and the glass's ε∞, which are VASP's.", "check_against_measurements": {"summary": "This method failed its check, against 20 barriers for holes by photoemission on MoS₂ and WS₂ of one or more layers. A change of insulator was 1.31 eV off (root mean square), where 0.5 was allowed and predicting no change gives 1.28. The values were 1.0 eV off, and the worst, one each of TiO₂ and ZnO, 2.5 eV. Three changes of channel on silica were 0.95 eV off, against 0.57. Six conduction edges by internal photoemission were from 0.4 eV too low to 1.4 eV too high. These figures are from before hydrogen was tethered to the anions in the melt. The channel's gap, which the barrier for electrons subtracts, is unchecked, as are the density, the permittivity and the bonds.", "properties": {}}, "caveats": ["The barriers rest on the dipoles of the film's faces, which the potential and the assumed amount of hydrogen set, and the standard errors leave that out. The potential feels no long-range field, and nothing keeps a film unpolarised. So a stack's barriers are for the film's middle, between faces whose own can differ by 2 eV. An insulator that is grown on a sheet may meet it quite differently, and its screening of the sheet's gap isn't included.", "A stack has a gap if r²SCAN gives it over 0.3 eV at its one k-point. The others are averaged in, and the mean is unsound if they are the majority.", "By our own rule, a cell is partly crystallised if its cations' strongest Bragg peak is over half a perfect crystal's. Glassy ones have 0.15 to 0.4 of it, and some lie between.", "The hybrid's gaps of these glasses can miss those of real films by about 2 eV either way. Silica's is 9.9 eV against a measured 8.9 (Afanas'ev and Stesmans, 2000).", "The quick quench leaves defects in some films, such as molecules of water, or silicon with under four anions."], "this_stack": {"electron_barrier_ev": 2.056, "hole_barrier_ev": 2.625, "r2scan_gap_at_one_k_point_ev": 2.0}, "mean_of_all_stacks": {"electron_barrier_ev": 2.058, "hole_barrier_ev": 2.623, "percent_with_a_gap": 100.0}, "partly_crystallised": false, "strongest_bragg_peak_of_the_cations": 0.28, "closest_pair_across_without_hydrogen": {"atoms": "Se–O", "angstrom": 3.0}, "hydrogens_on_no_anion": 0, "oxygens_with_two_or_more_hydrogens": 0, "silicons_with_under_four_anions": 0, "quench_ps": 13.8, "structure_from_learned_potential": {"lattice_angstrom": [[11.46, 0.0, 0.0], [-5.73, 9.924, 0.0], [0.0, 0.0, 25.379]], "sites_fractional": [["Mo", 0.1748, 0.6647, 0.0671], ["Se", 0.8406, 0.3307, 0.002], ["Se", 0.8405, 0.3296, 0.1327], ["Mo", 0.3408, 0.998, 0.0666], ["Se", 0.0057, 0.6619, 0.0033], ["Se", 0.0075, 0.6632, 0.1316], ["Mo", 0.1743, 0.1649, 0.0664], ["Se", 0.8408, 0.8303, 0.0021], ["Se", 0.8417, 0.8314, 0.1328], ["Mo", 0.3417, 0.498, 0.067], ["Se", 0.0057, 0.1627, 0.002], ["Se", 0.0081, 0.1641, 0.1322], ["Mo", 0.5077, 0.8313, 0.0673], ["Se", 0.1741, 0.4983, 0.0024], ["Se", 0.1743, 0.4975, 0.1322], ["Mo", 0.5087, 0.3321, 0.0668], ["Se", 0.1737, 0.9976, 0.0018], ["Se", 0.1747, 0.999, 0.1317], ["Mo", 0.6756, 0.6643, 0.0679], ["Se", 0.3426, 0.3327, 0.001], ["Se", 0.341, 0.331, 0.1319], ["Mo", 0.8403, 0.9967, 0.0675], ["Se", 0.5104, 0.6653, 0.0032], ["Se", 0.5074, 0.6642, 0.1326], ["Mo", 0.6746, 0.1643, 0.0671], ["Se", 0.3407, 0.8308, 0.0014], ["Se", 0.3405, 0.8319, 0.1324], ["Mo", 0.839, 0.4956, 0.0678], ["Se", 0.5084, 0.1647, 0.0017], ["Se", 0.5072, 0.1648, 0.1317], ["Mo", 0.0071, 0.831, 0.0673], ["Se", 0.6756, 0.4987, 0.0021], ["Se", 0.6731, 0.4967, 0.133], ["Mo", 0.0068, 0.33, 0.0672], ["Se", 0.6741, 0.9973, 0.0021], ["Se", 0.674, 0.9977, 0.1325], ["Si", 0.92, 0.6479, 0.3868], ["Hf", 0.0001, 0.8542, 0.5762], ["Hf", 0.7951, 0.7171, 0.794], ["Hf", 0.2114, 0.4073, 0.7384], ["O", 0.2628, 0.6316, 0.3343], ["O", 0.8103, 0.0982, 0.5342], ["O", 0.3062, 0.5117, 0.8034], ["O", 0.513, 0.6589, 0.3814], ["Hf", 0.4205, 0.4489, 0.6441], ["Hf", 0.4441, 0.8143, 0.5071], ["Hf", 0.1121, 0.6462, 0.5987], ["O", 0.2127, 0.3375, 0.6659], ["O", 0.1815, 0.067, 0.5963], ["Hf", 0.0344, 0.0369, 0.7837], ["O", 0.0339, 0.2793, 0.3518], ["O", 0.6407, 0.5338, 0.3925], ["O", 0.957, 0.6634, 0.5815], ["Hf", 0.2501, 0.9351, 0.6961], ["Hf", 0.97, 0.2958, 0.5472], ["O", 0.6214, 0.9535, 0.4634], ["O", 0.7996, 0.7828, 0.5554], ["O", 0.3488, 0.3569, 0.5735], ["O", 0.7102, 0.5915, 0.7311], ["Hf", 0.2139, 0.5188, 0.4769], ["O", 0.5711, 0.627, 0.6196], ["O", 0.6612, 0.1866, 0.6856], ["O", 0.6756, 0.7393, 0.4576], ["O", 0.3884, 0.8458, 0.6881], ["O", 0.994, 0.9924, 0.5161], ["O", 0.0488, 0.1936, 0.5866], ["Si", 0.6358, 0.6843, 0.5625], ["O", 0.9657, 0.0975, 0.8397], ["O", 0.096, 0.4827, 0.4137], ["O", 0.1932, 0.2461, 0.7762], ["O", 0.5935, 0.8374, 0.6777], ["Hf", 0.943, 0.0726, 0.362], ["O", 0.3066, 0.4424, 0.4246], ["Hf", 0.7067, 0.7571, 0.3805], ["O", 0.7325, 0.9414, 0.3491], ["O", 0.0791, 0.006, 0.368], ["O", 0.9534, 0.9862, 0.2888], ["O", 0.3977, 0.0971, 0.7393], ["O", 0.0621, 0.7097, 0.3535], ["O", 0.5441, 0.9928, 0.5718], ["Hf", 0.2285, 0.4521, 0.3547], ["O", 0.5133, 0.3542, 0.4624], ["O", 0.859, 0.3136, 0.4847], ["O", 0.2155, 0.0511, 0.8165], ["O", 0.1667, 0.8522, 0.6254], ["Hf", 0.3789, 0.1127, 0.4422], ["O", 0.2351, 0.932, 0.4175], ["O", 0.118, 0.6122, 0.6751], ["Hf", 0.0379, 0.5855, 0.7454], ["O", 0.4276, 0.3478, 0.8466], ["O", 0.2132, 0.1362, 0.4571], ["O", 0.4169, 0.067, 0.6399], ["O", 0.7697, 0.0749, 0.6487], ["O", 0.4478, 0.2138, 0.3725], ["Hf", 0.1694, 0.8539, 0.8305], ["O", 0.4057, 0.6147, 0.5014], ["O", 0.4213, 0.9883, 0.4945], ["O", 0.9594, 0.1269, 0.7094], ["O", 0.4021, 0.6387, 0.8917], ["O", 0.9353, 0.3521, 0.6197], ["O", 0.3496, 0.8821, 0.8464], ["O", 0.371, 0.1631, 0.5294], ["Hf", 0.6464, 0.0435, 0.387], ["Si", 0.7464, 0.4757, 0.7478], ["Hf", 0.3515, 0.7152, 0.8314], ["O", 0.0985, 0.8, 0.9017], ["O", 0.3003, 0.7787, 0.5643], ["O", 0.6114, 0.3353, 0.7598], ["O", 0.0079, 0.8168, 0.2364], ["Hf", 0.0502, 0.8661, 0.3109], ["Hf", 0.9074, 0.3308, 0.4057], ["O", 0.1574, 0.329, 0.8944], ["Hf", 0.1019, 0.134, 0.6519], ["O", 0.1225, 0.3145, 0.4996], ["O", 0.1471, 0.0348, 0.7094], ["O", 0.935, 0.9287, 0.6395], ["Hf", 0.6593, 0.1373, 0.5108], ["O", 0.8586, 0.7226, 0.3462], ["O", 0.3717, 0.5858, 0.6956], ["Hf", 0.8016, 0.9368, 0.6833], ["O", 0.8436, 0.4417, 0.7106], ["Hf", 0.0659, 0.9309, 0.4472], ["O", 0.477, 0.7723, 0.7711], ["Hf", 0.3178, 0.9762, 0.5643], ["O", 0.7292, 0.2396, 0.36], ["Hf", 0.6269, 0.3503, 0.3954], ["Hf", 0.7878, 0.9246, 0.4982], ["O", 0.146, 0.8932, 0.5209], ["Hf", 0.5216, 0.244, 0.6869], ["Hf", 0.87, 0.2699, 0.6852], ["Hf", 0.1887, 0.1897, 0.5313], ["O", 0.2477, 0.9103, 0.3085], ["O", 0.5486, 0.3744, 0.6285], ["O", 0.6468, 0.2733, 0.5534], ["Si", 0.4486, 0.748, 0.7093], ["O", 0.1563, 0.6415, 0.811], ["O", 0.6588, 0.6673, 0.8482], ["O", 0.3167, 0.3827, 0.3097], ["O", 0.9792, 0.8494, 0.8177], ["O", 0.5988, 0.183, 0.4426], ["O", 0.8653, 0.5706, 0.7919], ["O", 0.8488, 0.1348, 0.4171], ["O", 0.1041, 0.5108, 0.5432], ["O", 0.8287, 0.8864, 0.7555], ["O", 0.5945, 0.5503, 0.5265], ["O", 0.6057, 0.806, 0.5461], ["O", 0.1305, 0.797, 0.748], ["O", 0.8832, 0.9322, 0.4252], ["Hf", 0.3424, 0.4507, 0.871], ["Hf", 0.2721, 0.7848, 0.3742], ["Hf", 0.3629, 0.2295, 0.7851], ["O", 0.4107, 0.3385, 0.7131], ["O", 0.8475, 0.4844, 0.3914], ["Hf", 0.5642, 0.9998, 0.6473], ["O", 0.2967, 0.724, 0.4491], ["O", 0.9494, 0.7265, 0.4417], ["O", 0.0328, 0.3945, 0.7401], ["O", 0.4597, 0.9347, 0.3671], ["Hf", 0.5065, 0.5428, 0.4465], ["Hf", 0.529, 0.3501, 0.5451], ["H", 0.3228, 0.0006, 0.3124], ["H", 0.3569, 0.3282, 0.3167], ["H", 0.0407, 0.7675, 0.2167], ["H", 0.9012, 0.9649, 0.257], ["H", 0.639, 0.7143, 0.8749], ["H", 0.02, 0.1755, 0.8618], ["H", 0.0129, 0.792, 0.9096], ["H", 0.1066, 0.359, 0.9148]]}, "structure_after_r2scan": {"lattice_angstrom": [[11.46, 0.0, 0.0], [-5.73, 9.924, 0.0], [0.0, 0.0, 25.379]], "sites_fractional": [["Mo", 0.2032, 0.6508, 0.0692], ["Se", 0.8693, 0.3166, 0.0031], ["Se", 0.8684, 0.3145, 0.1343], ["Mo", 0.3691, 0.9832, 0.0681], ["Se", 0.0353, 0.6477, 0.0042], ["Se", 0.0359, 0.6501, 0.1341], ["Mo", 0.2028, 0.15, 0.0677], ["Se", 0.8692, 0.8157, 0.0022], ["Se", 0.8681, 0.8169, 0.133], ["Mo", 0.3693, 0.4828, 0.0682], ["Se", 0.0359, 0.1503, 0.0024], ["Se", 0.0354, 0.1484, 0.1335], ["Mo", 0.5352, 0.8159, 0.0677], ["Se", 0.2019, 0.485, 0.0042], ["Se", 0.203, 0.4827, 0.1343], ["Mo", 0.5361, 0.3165, 0.0682], ["Se", 0.2024, 0.9829, 0.0025], ["Se", 0.2028, 0.9839, 0.1335], ["Mo", 0.7026, 0.6492, 0.068], ["Se", 0.3705, 0.3172, 0.0023], ["Se", 0.369, 0.316, 0.1336], ["Mo", 0.8687, 0.9829, 0.0674], ["Se", 0.5364, 0.6487, 0.0026], ["Se", 0.536, 0.6498, 0.1335], ["Mo", 0.7022, 0.1492, 0.0681], ["Se", 0.3679, 0.8161, 0.0025], ["Se", 0.3706, 0.8178, 0.134], ["Mo", 0.8686, 0.4818, 0.0692], ["Se", 0.5357, 0.1497, 0.0026], ["Se", 0.5357, 0.1496, 0.1336], ["Mo", 0.0359, 0.8167, 0.0683], ["Se", 0.7037, 0.4826, 0.0029], ["Se", 0.7017, 0.483, 0.1341], ["Mo", 0.0354, 0.3159, 0.0687], ["Se", 0.7016, 0.9829, 0.0021], ["Se", 0.7022, 0.9821, 0.1332], ["Si", 0.912, 0.6535, 0.3872], ["Hf", 0.9901, 0.857, 0.5765], ["Hf", 0.7775, 0.7148, 0.7933], ["Hf", 0.2052, 0.4136, 0.7398], ["O", 0.2547, 0.6382, 0.3342], ["O", 0.8038, 0.1037, 0.5336], ["O", 0.314, 0.5188, 0.8029], ["O", 0.5051, 0.6631, 0.3809], ["Hf", 0.4095, 0.4517, 0.6438], ["Hf", 0.4369, 0.8211, 0.5065], ["Hf", 0.1067, 0.6529, 0.5979], ["O", 0.203, 0.3411, 0.6671], ["O", 0.1746, 0.0737, 0.5973], ["Hf", 0.0181, 0.0373, 0.7827], ["O", 0.0251, 0.2852, 0.3519], ["O", 0.6334, 0.5386, 0.392], ["O", 0.9496, 0.6672, 0.581], ["Hf", 0.2406, 0.9367, 0.6961], ["Hf", 0.9631, 0.3008, 0.547], ["O", 0.6136, 0.9598, 0.4633], ["O", 0.7899, 0.7865, 0.5555], ["O", 0.3388, 0.3632, 0.5728], ["O", 0.7025, 0.597, 0.7283], ["Hf", 0.2073, 0.5246, 0.4766], ["O", 0.5605, 0.631, 0.6193], ["O", 0.6528, 0.1912, 0.6833], ["O", 0.6672, 0.7448, 0.4569], ["O", 0.3778, 0.85, 0.6867], ["O", 0.9851, 0.996, 0.5166], ["O", 0.0393, 0.1972, 0.5874], ["Si", 0.6259, 0.6885, 0.5623], ["O", 0.9602, 0.1038, 0.8407], ["O", 0.089, 0.4891, 0.4138], ["O", 0.178, 0.2463, 0.7743], ["O", 0.5836, 0.8418, 0.678], ["Hf", 0.9353, 0.078, 0.3619], ["O", 0.2984, 0.4485, 0.4242], ["Hf", 0.6988, 0.7623, 0.3798], ["O", 0.7246, 0.9473, 0.3492], ["O", 0.0717, 0.0123, 0.3683], ["O", 0.9446, 0.9888, 0.2893], ["O", 0.3879, 0.0987, 0.7387], ["O", 0.055, 0.7167, 0.3545], ["O", 0.5409, 1.0, 0.5713], ["Hf", 0.2195, 0.4586, 0.3544], ["O", 0.5058, 0.3586, 0.4618], ["O", 0.8525, 0.3189, 0.4845], ["O", 0.1962, 0.0483, 0.8167], ["O", 0.1568, 0.8572, 0.6251], ["Hf", 0.3717, 0.118, 0.4418], ["O", 0.2269, 0.937, 0.4185], ["O", 0.1125, 0.6189, 0.6742], ["Hf", 0.0305, 0.5882, 0.7443], ["O", 0.4349, 0.3508, 0.8393], ["O", 0.2056, 0.1406, 0.458], ["O", 0.4073, 0.0695, 0.6394], ["O", 0.7621, 0.0777, 0.6487], ["O", 0.4394, 0.2161, 0.3716], ["Hf", 0.1509, 0.8532, 0.8309], ["O", 0.3984, 0.6213, 0.5006], ["O", 0.4144, 0.9958, 0.4951], ["O", 0.9479, 0.1228, 0.7107], ["O", 0.4036, 0.656, 0.8914], ["O", 0.9254, 0.3545, 0.6193], ["O", 0.3303, 0.8819, 0.8471], ["O", 0.3628, 0.1695, 0.5301], ["Hf", 0.6388, 0.0498, 0.3865], ["Si", 0.7415, 0.4817, 0.744], ["Hf", 0.3404, 0.7195, 0.8321], ["O", 0.0702, 0.7837, 0.8998], ["O", 0.2945, 0.7866, 0.5646], ["O", 0.6094, 0.3408, 0.7553], ["O", 0.0049, 0.816, 0.2372], ["Hf", 0.0435, 0.8719, 0.3111], ["Hf", 0.9003, 0.3368, 0.4053], ["O", 0.2048, 0.3433, 0.8952], ["Hf", 0.0928, 0.1377, 0.6527], ["O", 0.1151, 0.3189, 0.4998], ["O", 0.138, 0.037, 0.7104], ["O", 0.9266, 0.9302, 0.6401], ["Hf", 0.6529, 0.1439, 0.5103], ["O", 0.8512, 0.7278, 0.3464], ["O", 0.3625, 0.5914, 0.6955], ["Hf", 0.7911, 0.9377, 0.683], ["O", 0.8401, 0.4499, 0.7069], ["Hf", 0.058, 0.9365, 0.4474], ["O", 0.4636, 0.7806, 0.7707], ["Hf", 0.3086, 0.9827, 0.5642], ["O", 0.7213, 0.2458, 0.3596], ["Hf", 0.6185, 0.3543, 0.3943], ["Hf", 0.7795, 0.9296, 0.4979], ["O", 0.1378, 0.8989, 0.5212], ["Hf", 0.5115, 0.247, 0.686], ["Hf", 0.8606, 0.2734, 0.6846], ["Hf", 0.1796, 0.1944, 0.5319], ["O", 0.2416, 0.9181, 0.3101], ["O", 0.5368, 0.3773, 0.6276], ["O", 0.6396, 0.2799, 0.5524], ["Si", 0.4379, 0.7534, 0.7088], ["O", 0.1461, 0.6339, 0.8094], ["O", 0.6304, 0.6497, 0.8487], ["O", 0.305, 0.3883, 0.3083], ["O", 0.9595, 0.8462, 0.8162], ["O", 0.5911, 0.1876, 0.442], ["O", 0.856, 0.5752, 0.7894], ["O", 0.84, 0.1404, 0.4169], ["O", 0.0988, 0.5157, 0.5436], ["O", 0.8097, 0.8847, 0.7561], ["O", 0.5851, 0.5552, 0.5261], ["O", 0.597, 0.8108, 0.5458], ["O", 0.122, 0.7993, 0.7488], ["O", 0.8758, 0.9391, 0.4253], ["Hf", 0.3819, 0.4795, 0.8675], ["Hf", 0.2635, 0.7901, 0.3747], ["Hf", 0.3436, 0.2243, 0.7834], ["O", 0.3984, 0.3377, 0.7121], ["O", 0.8404, 0.4901, 0.3915], ["Hf", 0.5566, 0.0044, 0.6464], ["O", 0.2885, 0.7302, 0.4495], ["O", 0.9404, 0.7321, 0.4422], ["O", 0.0248, 0.397, 0.7389], ["O", 0.4513, 0.9406, 0.3684], ["Hf", 0.499, 0.548, 0.4457], ["Hf", 0.521, 0.3553, 0.5445], ["H", 0.3173, 0.0084, 0.3139], ["H", 0.3369, 0.3256, 0.3128], ["H", 0.0427, 0.7688, 0.2191], ["H", 0.8891, 0.9664, 0.2583], ["H", 0.6411, 0.7128, 0.8763], ["H", 0.0221, 0.1812, 0.8615], ["H", 0.983, 0.7685, 0.9101], ["H", 0.1539, 0.3678, 0.9183]]}, "definitions": "The barrier for holes is the channel's valence edge less the insulator's, and that for electrons is the insulator's conduction edge less the channel's. By our own rule, the glass's valence edge passes over one filled level for every 20 anions, which in oxides usually puts it 0.2 to 0.7 eV under the highest, and with nitrogen can put it further. Its conduction edge passes over up to as many empty levels that are spread over fewer than ten atoms.", "run_times": ["r²SCAN and HSE06 on the channel in our DFT code, 2 runs (3 to 12 atoms): 10 to 58 s each on 16 vCPUs (AMD EPYC).", "melt, quench and vibrations of the glass with PET-MAD, 6 runs (99 atoms): 1,576 to 2,757 s each on 4 vCPUs (AMD EPYC).", "r²SCAN relaxation of the glass in our DFT code, 6 runs (99 atoms): 158 to 299 s each on 16 vCPUs (AMD EPYC, Intel Xeon).", "levels of the glass in our DFT code, once with HSE06 and twice with dielectric-dependent PBE0, 6 runs (99 atoms): 419 to 753 s each on 16 vCPUs (AMD EPYC, Intel Xeon).", "melt and quench of the film with PET-MAD, 16 runs (132 atoms): 830 to 1,833 s each on 4 vCPUs (AMD EPYC, Intel Xeon).", "relaxation of the sheet on the film with PET-MAD and D3, 16 runs (168 atoms): 547 to 897 s each on 4 vCPUs (AMD EPYC).", "r²SCAN+rVV10 relaxation of the stack in our DFT code, 16 runs (168 atoms): 97 to 411 s each on 16 vCPUs (AMD EPYC, Intel Xeon)."]}